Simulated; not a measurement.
{"series": "XPS lines: interstitial H in a stack of SiO₂ on Si(111), by its depth at interface 2, Si(111) under SiO₂", "what_changes": "its depth. The atom with the hole differs too, as each member says", "about": "These values are gathered from the members' own records, and the series may have further members that aren't given here. A pair of members is compared in the methods that have both. The methods disagree on it if two put it in opposite orders, each by more than any stated margin, and it's otherwise too close to tell if one is within that margin. Signs are counted likewise. A percentage is null where the mean size is within the margin. Agreement between methods doesn't show that they're right.", "quantities": [{"quantity": "the change that the defect makes in an atom's O 1s binding energy, in eV, with the defect in charge +1", "methods_and_checks": ["XPS binding energies by ΔSCF in VASP 6.6.1, with plane waves to 420 eV and PAW potentials, in the screened hybrid HSE06, the meta-GGA r²SCAN and the GGA PBEsol, each self-consistent. A binding energy is the total energy with one core electron taken from one atom, less the ground state's, with the atoms held. The valence electrons relax about the hole. The hole is spherical and has no spin, and the other core electrons are frozen, so there are no multiplets, spin–orbit splittings, satellites or widths. The structures were relaxed beforehand in our DFT code's HSE06. The runs have the one k-point (¼, ¼, ¼). The electron leaves the cell, and the hole's periodic images are removed by this study's own solution of Komsa and Pasquarello's model, with the layers' calculated optical permittivities. That leaves a lone hole at its nearest interface, with the thick layer on each side going on for ever, and with any layer of under 8.5 Å between them as it is. No layer has free carriers. The defect has the lowest form that a search found near its site, from starts that were built by rule or proposed by learned potentials. It's named as it was built, and its bonds show what it became. Only a few of the added and near atoms have a hole. Most near ones were picked for a bond to an added atom or for the largest change of their potential in our DFT code, so they aren't typical. Each charge has the spin that a search for lower electronic states found in our DFT code, and keeps it with the hole. Of the charges that stayed at the defect, those given are up to three that HSE06 has lowest as the Fermi level crosses the gap of Si, with the one at its top, and the neutral one of a bare O vacancy. None under −4 was tried, and those over +4 only for some impurities and added protons. The defect's own images are removed by that model too, with static permittivities, and its cell is lined up with the clean stack at the far atoms. Each binding energy is calculated as a difference from the same line in a gas, and put on an absolute scale by the measured O 1s at 539.9 eV in H₂O (as given in Huang, J. Chem. Theory Comput., 20, 7990, 2024). A shift uses no measured value. The valence edge of Si is its bulk's, at the layer's middle in the clean stack, in each functional's own bands, and a crystal's includes spin–orbit coupling. Its distance from this cell's last filled level is our DFT code's, with r²SCAN's for PBEsol. A measurement from the Fermi level is higher by that level's height over the edge. Against measurements, this study's HSE06 values (r²SCAN's at metals) were off on average by 0.32 eV (28.4%) in 55 shifts of atoms at interfaces or defects (with the right sign in 50 of the 51 of 0.3 eV or more), 0.33 eV (12.1%) in 16 shifts between layers (with the right sign in 16 of the 16 of 0.3 eV or more) and 0.42 eV (42% of a typical shift of 1 eV) in 38 lines counted from another element's or from a metal's Fermi level. Our marks are 25% with nine right signs in ten for each of the first two groups, and 0.5 eV for the third. By those, the first misses. Without GeO₂'s values, whose miss led us to change Ge's PAW file, the first group was 0.29 eV (26.6%) off, and the first misses. 49 more measured values have no calculated one. A measured peak's assignment to a bonding is itself often inferred, and some were measured on another shell, as Ga's and Ge's 3d. Of the shifts in the first two groups, O's 12 were 0.50 eV (32.1%) off. As a test of the frozen core, HSE06's shifts between gas molecules were set against all-electron ΔSCF in PySCF: O 1s was, on average over 15 shifts, 0.02 eV (1%) off. Each value is one atom's, in one small model, and atoms of one bonding differ by a few tenths of an eV in a glass. The core is frozen but for the hole."], "members": [{"member": "interstitial H, 5.1 Å into the amorphous SiO₂ from interface 1: O241, 3.0 Å from the defect's centre, with bonds to two Si", "HSE06": 0.81, "r²SCAN": 0.8, "PBEsol": 0.76}, {"member": "interstitial H, 5.1 Å into the amorphous SiO₂ from interface 1: O267, bonded to the added H, with bonds to two Si and one H", "HSE06": 4.21, "r²SCAN": 4.19, "PBEsol": 3.99}, {"member": "interstitial H, 1.4 Å into the amorphous SiO₂ from interface 2: O202, bonded to the added H, with bonds to two Si and one H", "HSE06": 3.3, "r²SCAN": 3.22, "PBEsol": 3.0}, {"member": "interstitial H, 1.2 Å into the amorphous SiO₂ from interface 2: O227, bonded to the added H, with bonds to two Si and one H", "HSE06": 3.52, "r²SCAN": 3.42}, {"member": "interstitial H, 0.7 Å into the Si from interface 2: O226, 2.5 Å from the defect's centre, with bonds to two Si", "HSE06": 0.82, "r²SCAN": 0.77}, {"member": "interstitial H, 2.6 Å into the Si from interface 2: O227, 4.3 Å from the defect's centre, with bonds to two Si"}]}, {"quantity": "the change that the defect makes in an atom's Si 2p binding energy, in eV, with the defect in charge +1", "methods_and_checks": ["XPS binding energies by ΔSCF in VASP 6.6.1, with plane waves to 420 eV and PAW potentials, in the screened hybrid HSE06, the meta-GGA r²SCAN and the GGA PBEsol, each self-consistent. A binding energy is the total energy with one core electron taken from one atom, less the ground state's, with the atoms held. The valence electrons relax about the hole. The hole is spherical and has no spin, and the other core electrons are frozen, so there are no multiplets, spin–orbit splittings, satellites or widths. The structures were relaxed beforehand in our DFT code's HSE06. The runs have the one k-point (¼, ¼, ¼). The electron leaves the cell, and the hole's periodic images are removed by this study's own solution of Komsa and Pasquarello's model, with the layers' calculated optical permittivities. That leaves a lone hole at its nearest interface, with the thick layer on each side going on for ever, and with any layer of under 8.5 Å between them as it is. No layer has free carriers. The defect has the lowest form that a search found near its site, from starts that were built by rule or proposed by learned potentials. It's named as it was built, and its bonds show what it became. Only a few of the added and near atoms have a hole. Most near ones were picked for a bond to an added atom or for the largest change of their potential in our DFT code, so they aren't typical. Each charge has the spin that a search for lower electronic states found in our DFT code, and keeps it with the hole. Of the charges that stayed at the defect, those given are up to three that HSE06 has lowest as the Fermi level crosses the gap of Si, with the one at its top, and the neutral one of a bare O vacancy. None under −4 was tried, and those over +4 only for some impurities and added protons. The defect's own images are removed by that model too, with static permittivities, and its cell is lined up with the clean stack at the far atoms. Each binding energy is calculated as a difference from the same line in a gas, and put on an absolute scale by the measured Si 2p at 107.3 eV in SiH₄ (as given in Ozaki, arXiv:1607.05544, 2016). A shift uses no measured value. The valence edge of Si is its bulk's, at the layer's middle in the clean stack, in each functional's own bands, and a crystal's includes spin–orbit coupling. Its distance from this cell's last filled level is our DFT code's, with r²SCAN's for PBEsol. A measurement from the Fermi level is higher by that level's height over the edge. Against measurements, this study's HSE06 values (r²SCAN's at metals) were off on average by 0.32 eV (28.4%) in 55 shifts of atoms at interfaces or defects (with the right sign in 50 of the 51 of 0.3 eV or more), 0.33 eV (12.1%) in 16 shifts between layers (with the right sign in 16 of the 16 of 0.3 eV or more) and 0.42 eV (42% of a typical shift of 1 eV) in 38 lines counted from another element's or from a metal's Fermi level. Our marks are 25% with nine right signs in ten for each of the first two groups, and 0.5 eV for the third. By those, the first misses. Without GeO₂'s values, whose miss led us to change Ge's PAW file, the first group was 0.29 eV (26.6%) off, and the first misses. 49 more measured values have no calculated one. A measured peak's assignment to a bonding is itself often inferred, and some were measured on another shell, as Ga's and Ge's 3d. Of the shifts in the first two groups, Si's 36 were 0.20 eV (10.8%) off. As a test of the frozen core, HSE06's shifts between gas molecules were set against all-electron ΔSCF in PySCF: Si 2p was, on average over 5 shifts, 0.26 eV (12%) too large. Each value is one atom's, in one small model, and atoms of one bonding differ by a few tenths of an eV in a glass. The core is frozen but for the hole."], "members": [{"member": "interstitial H, 5.1 Å into the amorphous SiO₂ from interface 1: Si157, 3.1 Å from the defect's centre, with bonds to four O", "HSE06": 0.77, "r²SCAN": 0.76, "PBEsol": 0.72}, {"member": "interstitial H, 1.4 Å into the amorphous SiO₂ from interface 2: Si170, 2.3 Å from the defect's centre, with bonds to four O", "HSE06": 1.45, "r²SCAN": 1.4, "PBEsol": 1.29}, {"member": "interstitial H, 1.2 Å into the amorphous SiO₂ from interface 2: Si168, 2.3 Å from the defect's centre, with bonds to four O", "HSE06": 1.52, "r²SCAN": 1.47, "PBEsol": 1.36}, {"member": "interstitial H, 1.2 Å into the amorphous SiO₂ from interface 2: Si2, 5.4 Å from the defect's centre, with bonds to three Si and one O", "HSE06": 0.39, "r²SCAN": 0.37, "PBEsol": 0.33}, {"member": "interstitial H, 0.7 Å into the Si from interface 2: Si24, bonded to the added H, with bonds to three Si and one H", "HSE06": 1.18}, {"member": "interstitial H, 0.7 Å into the Si from interface 2: Si10, bonded to the added H, with bonds to two Si, one H and one O", "HSE06": 1.17}, {"member": "interstitial H, 9.0 Å into the Si from interface 2: Si49, 3.3 Å from the defect's centre, with bonds to four Si", "HSE06": 0.48, "r²SCAN": 0.46, "PBEsol": 0.41}, {"member": "interstitial H, 9.0 Å into the Si from interface 2: Si64, bonded to the added H, with bonds to three Si and one H", "HSE06": 1.15}, {"member": "interstitial H, 9.0 Å into the Si from interface 2: Si76, bonded to the added H, with bonds to three Si and one H", "HSE06": 1.14}], "agreement": {"margin": 0.1, "all methods": {"on_each_member's_sign": {"agree": 5, "disagree": 0}, "on_each_pair's_order": {"agree": 8, "disagree": 0, "too_close_to_tell": 2}}, "r²SCAN against HSE06": {"on_each_member's_sign": {"agree": 5, "disagree": 0}, "on_each_pair's_order": {"agree": 8, "disagree": 0, "too_close_to_tell": 2}, "mean_difference": -0.03, "mean_absolute_difference_as_percent_of_the_mean_size": 3.3, "mean_absolute_difference_in_changes_between_members_as_percent_of_their_mean_size": 3.4}, "PBEsol against HSE06": {"on_each_member's_sign": {"agree": 5, "disagree": 0}, "on_each_pair's_order": {"agree": 8, "disagree": 0, "too_close_to_tell": 2}, "mean_difference": -0.1, "mean_absolute_difference_as_percent_of_the_mean_size": 10.8, "mean_absolute_difference_in_changes_between_members_as_percent_of_their_mean_size": 9.9}}}, {"quantity": "the change that the defect makes in an atom's O 1s binding energy, in eV, with the defect in charge −1", "methods_and_checks": ["XPS binding energies by ΔSCF in VASP 6.6.1, with plane waves to 420 eV and PAW potentials, in the screened hybrid HSE06, the meta-GGA r²SCAN and the GGA PBEsol, each self-consistent. A binding energy is the total energy with one core electron taken from one atom, less the ground state's, with the atoms held. The valence electrons relax about the hole. The hole is spherical and has no spin, and the other core electrons are frozen, so there are no multiplets, spin–orbit splittings, satellites or widths. The structures were relaxed beforehand in our DFT code's HSE06. The runs have the one k-point (¼, ¼, ¼). The electron leaves the cell, and the hole's periodic images are removed by this study's own solution of Komsa and Pasquarello's model, with the layers' calculated optical permittivities. That leaves a lone hole at its nearest interface, with the thick layer on each side going on for ever, and with any layer of under 8.5 Å between them as it is. No layer has free carriers. The defect has the lowest form that a search found near its site, from starts that were built by rule or proposed by learned potentials. It's named as it was built, and its bonds show what it became. Only a few of the added and near atoms have a hole. Most near ones were picked for a bond to an added atom or for the largest change of their potential in our DFT code, so they aren't typical. Each charge has the spin that a search for lower electronic states found in our DFT code, and keeps it with the hole. Of the charges that stayed at the defect, those given are up to three that HSE06 has lowest as the Fermi level crosses the gap of Si, with the one at its top, and the neutral one of a bare O vacancy. None under −4 was tried, and those over +4 only for some impurities and added protons. The defect's own images are removed by that model too, with static permittivities, and its cell is lined up with the clean stack at the far atoms. Each binding energy is calculated as a difference from the same line in a gas, and put on an absolute scale by the measured O 1s at 539.9 eV in H₂O (as given in Huang, J. Chem. Theory Comput., 20, 7990, 2024). A shift uses no measured value. The valence edge of Si is its bulk's, at the layer's middle in the clean stack, in each functional's own bands, and a crystal's includes spin–orbit coupling. Its distance from this cell's last filled level is our DFT code's, with r²SCAN's for PBEsol. A measurement from the Fermi level is higher by that level's height over the edge. Against measurements, this study's HSE06 values (r²SCAN's at metals) were off on average by 0.32 eV (28.4%) in 55 shifts of atoms at interfaces or defects (with the right sign in 50 of the 51 of 0.3 eV or more), 0.33 eV (12.1%) in 16 shifts between layers (with the right sign in 16 of the 16 of 0.3 eV or more) and 0.42 eV (42% of a typical shift of 1 eV) in 38 lines counted from another element's or from a metal's Fermi level. Our marks are 25% with nine right signs in ten for each of the first two groups, and 0.5 eV for the third. By those, the first misses. Without GeO₂'s values, whose miss led us to change Ge's PAW file, the first group was 0.29 eV (26.6%) off, and the first misses. 49 more measured values have no calculated one. A measured peak's assignment to a bonding is itself often inferred, and some were measured on another shell, as Ga's and Ge's 3d. Of the shifts in the first two groups, O's 12 were 0.50 eV (32.1%) off. As a test of the frozen core, HSE06's shifts between gas molecules were set against all-electron ΔSCF in PySCF: O 1s was, on average over 15 shifts, 0.02 eV (1%) off. Each value is one atom's, in one small model, and atoms of one bonding differ by a few tenths of an eV in a glass. The core is frozen but for the hole."], "members": [{"member": "interstitial H, 6.0 Å into the amorphous SiO₂ from interface 2: O241, 2.3 Å from the defect's centre, with bonds to two Si", "HSE06": -2.57, "r²SCAN": -2.54, "PBEsol": -2.44}, {"member": "interstitial H, 6.0 Å into the amorphous SiO₂ from interface 2: O267, 3.0 Å from the defect's centre, with bonds to two Si", "HSE06": -0.73, "r²SCAN": -0.73, "PBEsol": -0.68}, {"member": "interstitial H, 2.4 Å into the amorphous SiO₂ from interface 2: O202, 3.2 Å from the defect's centre, with bonds to two Si", "note": "With the defect in charge −1, the stack's own bond Si9–H148 has broken.", "HSE06": -0.35, "r²SCAN": -0.33, "PBEsol": -0.3}, {"member": "interstitial H, 0.6 Å into the amorphous SiO₂ from interface 2: O226, 2.3 Å from the defect's centre, with bonds to two Si", "HSE06": -1.54, "r²SCAN": -1.51, "PBEsol": -1.39}, {"member": "interstitial H, 0.6 Å into the amorphous SiO₂ from interface 2: O227, 4.2 Å from the defect's centre, with bonds to two Si", "r²SCAN": -0.37, "PBEsol": -0.33}, {"member": "interstitial H, 0.5 Å into the amorphous SiO₂ from interface 2: O226, 2.3 Å from the defect's centre, with bonds to two Si", "HSE06": -1.22, "r²SCAN": -1.19, "PBEsol": -1.08}, {"member": "interstitial H, 3.0 Å into the Si from interface 2: O227, 4.0 Å from the defect's centre, with bonds to two Si", "HSE06": -0.56, "r²SCAN": -0.54, "PBEsol": -0.49}]}, {"quantity": "the change that the defect makes in an atom's Si 2p binding energy, in eV, with the defect in charge −1", "methods_and_checks": ["XPS binding energies by ΔSCF in VASP 6.6.1, with plane waves to 420 eV and PAW potentials, in the screened hybrid HSE06, the meta-GGA r²SCAN and the GGA PBEsol, each self-consistent. A binding energy is the total energy with one core electron taken from one atom, less the ground state's, with the atoms held. The valence electrons relax about the hole. The hole is spherical and has no spin, and the other core electrons are frozen, so there are no multiplets, spin–orbit splittings, satellites or widths. The structures were relaxed beforehand in our DFT code's HSE06. The runs have the one k-point (¼, ¼, ¼). The electron leaves the cell, and the hole's periodic images are removed by this study's own solution of Komsa and Pasquarello's model, with the layers' calculated optical permittivities. That leaves a lone hole at its nearest interface, with the thick layer on each side going on for ever, and with any layer of under 8.5 Å between them as it is. No layer has free carriers. The defect has the lowest form that a search found near its site, from starts that were built by rule or proposed by learned potentials. It's named as it was built, and its bonds show what it became. Only a few of the added and near atoms have a hole. Most near ones were picked for a bond to an added atom or for the largest change of their potential in our DFT code, so they aren't typical. Each charge has the spin that a search for lower electronic states found in our DFT code, and keeps it with the hole. Of the charges that stayed at the defect, those given are up to three that HSE06 has lowest as the Fermi level crosses the gap of Si, with the one at its top, and the neutral one of a bare O vacancy. None under −4 was tried, and those over +4 only for some impurities and added protons. The defect's own images are removed by that model too, with static permittivities, and its cell is lined up with the clean stack at the far atoms. Each binding energy is calculated as a difference from the same line in a gas, and put on an absolute scale by the measured Si 2p at 107.3 eV in SiH₄ (as given in Ozaki, arXiv:1607.05544, 2016). A shift uses no measured value. The valence edge of Si is its bulk's, at the layer's middle in the clean stack, in each functional's own bands, and a crystal's includes spin–orbit coupling. Its distance from this cell's last filled level is our DFT code's, with r²SCAN's for PBEsol. A measurement from the Fermi level is higher by that level's height over the edge. Against measurements, this study's HSE06 values (r²SCAN's at metals) were off on average by 0.32 eV (28.4%) in 55 shifts of atoms at interfaces or defects (with the right sign in 50 of the 51 of 0.3 eV or more), 0.33 eV (12.1%) in 16 shifts between layers (with the right sign in 16 of the 16 of 0.3 eV or more) and 0.42 eV (42% of a typical shift of 1 eV) in 38 lines counted from another element's or from a metal's Fermi level. Our marks are 25% with nine right signs in ten for each of the first two groups, and 0.5 eV for the third. By those, the first misses. Without GeO₂'s values, whose miss led us to change Ge's PAW file, the first group was 0.29 eV (26.6%) off, and the first misses. 49 more measured values have no calculated one. A measured peak's assignment to a bonding is itself often inferred, and some were measured on another shell, as Ga's and Ge's 3d. Of the shifts in the first two groups, Si's 36 were 0.20 eV (10.8%) off. As a test of the frozen core, HSE06's shifts between gas molecules were set against all-electron ΔSCF in PySCF: Si 2p was, on average over 5 shifts, 0.26 eV (12%) too large. Each value is one atom's, in one small model, and atoms of one bonding differ by a few tenths of an eV in a glass. The core is frozen but for the hole."], "members": [{"member": "interstitial H, 6.0 Å into the amorphous SiO₂ from interface 2: Si157, bonded to the added H, with bonds to four O and one H", "HSE06": -2.0, "r²SCAN": -1.98, "PBEsol": -1.9}, {"member": "interstitial H, 2.4 Å into the amorphous SiO₂ from interface 2: Si170, 3.4 Å from the defect's centre, with bonds to four O", "note": "With the defect in charge −1, the stack's own bond Si9–H148 has broken.", "r²SCAN": -0.3, "PBEsol": -0.27}, {"member": "interstitial H, 0.6 Å into the amorphous SiO₂ from interface 2: Si10, bonded to the added H, with bonds to three Si, one H and one O", "HSE06": -0.9, "r²SCAN": -0.88, "PBEsol": -0.82}, {"member": "interstitial H, 0.6 Å into the amorphous SiO₂ from interface 2: Si24, 2.5 Å from the defect's centre, with bonds to four Si", "HSE06": -1.27, "r²SCAN": -1.23, "PBEsol": -1.1}, {"member": "interstitial H, 0.6 Å into the amorphous SiO₂ from interface 2: Si168, 4.0 Å from the defect's centre, with bonds to four O", "HSE06": -0.4}, {"member": "interstitial H, 0.6 Å into the amorphous SiO₂ from interface 2: Si2, bonded to the added H, with bonds to three Si, one H and one O", "HSE06": -0.88, "r²SCAN": -0.85, "PBEsol": -0.8}, {"member": "interstitial H, 0.5 Å into the amorphous SiO₂ from interface 2: Si10, bonded to the added H, with bonds to three Si, one H and one O", "HSE06": -0.95, "r²SCAN": -0.93, "PBEsol": -0.88}, {"member": "interstitial H, 0.5 Å into the amorphous SiO₂ from interface 2: Si24, 2.6 Å from the defect's centre, with bonds to four Si", "HSE06": -0.94, "r²SCAN": -0.9, "PBEsol": -0.81}, {"member": "interstitial H, 3.0 Å into the Si from interface 2: Si19, 2.6 Å from the defect's centre, with bonds to four Si", "HSE06": -0.61, "r²SCAN": -0.59, "PBEsol": -0.51}, {"member": "interstitial H, 3.0 Å into the Si from interface 2: Si31, bonded to the added H, with bonds to four Si and one H", "HSE06": -0.49, "r²SCAN": -0.49, "PBEsol": -0.45}, {"member": "interstitial H, 8.5 Å into the Si from interface 2: Si49, 4.2 Å from the defect's centre, with bonds to four Si", "HSE06": -0.8, "r²SCAN": -0.77, "PBEsol": -0.67}, {"member": "interstitial H, 8.5 Å into the Si from interface 2: Si64, bonded to the added H, with bonds to four Si and one H", "HSE06": -0.51, "r²SCAN": -0.51, "PBEsol": -0.46}, {"member": "interstitial H, 8.5 Å into the Si from interface 2: Si76, 2.6 Å from the defect's centre, with bonds to four Si", "HSE06": -0.57, "r²SCAN": -0.55, "PBEsol": -0.48}]}]}